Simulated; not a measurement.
{"formula": "Pr4Si3S12", "space_group": "R3c", "property": "electric field gradients and quadrupole couplings", "method": {"name": "r²SCAN", "program": "our DFT code", "known_error": "In our tests on 74 crystals, 83 quadrupole couplings of various elements lay typically 10% from the measured ones, and within 25% four times in five, though small ones can be far off."}, "notes": ["The gradients are for atoms at rest. Vzz is the tensor's principal value of largest size. A coupling is the size of eQVzz/h, for the isotope's tabulated quadrupole moment Q (Stone, IAEA, INDC(NDS)-0833, 2021). A site's number counts its element's sites in the structure's order.", "Any hyperfine field from the 4f moments of Pr is left out.", "The remaining notes are on the crystal's structure and ground state.", "A real form can lie above another if it is made at high pressure or temperature. DFT can also misrank two forms, as r²SCAN puts rutile above anatase, and hcp Co above bcc.", "Pr is calculated as trivalent, with its 4f electrons held in the core, so their moment and levels are left out. Its PAW file is pslibrary's, regenerated with an added f projector that was set by agreement with VASP.", "The gap in r²SCAN is usually too narrow, but the 4f levels that are left out, above all Pr's and Tb's, can really lie inside a wide gap, and make the real one narrower still."], "caution": "Some of these results are doubtful; see the notes after them.", "structure": {"cell": {"a": 19.301, "c": 8.021}, "sites": [["Pr", "6a", 0, 0, 0], ["Pr", "18b", 0.0034, 0.232, 0.2079], ["Si", "18b", 0.1476, 0.4673, 0.3237], ["S", "18b", 0.0002, 0.2674, 0.8486], ["S", "18b", 0.0832, 0.2015, 0.5077], ["S", "18b", 0.1257, 0.0602, 0.7498], ["S", "18b", 0.1537, 0.3813, 0.1702]], "relaxed_in": "r²SCAN", "starting_structure": "a calculated one from the Materials Project"}, "values": {"sites": {"Pr1": {"Vzz_1e21_V_per_m2": null}, "Pr2": {"Vzz_1e21_V_per_m2": null}, "Si": {"Vzz_1e21_V_per_m2": 1.98, "asymmetry": 0.77}, "S1": {"Vzz_1e21_V_per_m2": 11.6, "asymmetry": 0.44, "Vzz_axis": "towards a neighbouring Si", "isotope": "33S", "quadrupole_coupling_size_MHz": 19.4, "highest_NQR_line_MHz": 10.0}, "S2": {"Vzz_1e21_V_per_m2": 9.47, "asymmetry": 0.47, "Vzz_axis": "towards a neighbouring Si", "isotope": "33S", "quadrupole_coupling_size_MHz": 15.9, "highest_NQR_line_MHz": 8.24}, "S3": {"Vzz_1e21_V_per_m2": 9.03, "asymmetry": 0.21, "Vzz_axis": "towards a neighbouring Si", "isotope": "33S", "quadrupole_coupling_size_MHz": 15.1, "highest_NQR_line_MHz": 7.63}, "S4": {"Vzz_1e21_V_per_m2": 8.87, "asymmetry": 0.48, "Vzz_axis": "towards a neighbouring Si", "isotope": "33S", "quadrupole_coupling_size_MHz": 14.9, "highest_NQR_line_MHz": 7.72}}}, "ground_state": {"method": "r²SCAN", "program": "our DFT code", "energy_above_hull_meV_per_atom": 14, "magnetic_order_without_4f_moments": "none"}, "notes_on_the_results": {"notes": ["In 10²¹ V/m², Vzz comes out as −8.22 (asymmetry 0.00) at Pr1 and +10.7 (asymmetry 0.82) at Pr2. That isn't given as a value, since the 4f electrons are frozen as a round shell, which leaves out their own gradient.", "By Löwdin's projections, S1's p orbital along the axis of Vzz holds 1.36 electrons, and the two across it 1.70 each on average; S2's p orbital along the axis of Vzz holds 1.38 electrons, and the two across it 1.68 each on average; S3's p orbital along the axis of Vzz holds 1.39 electrons, and the two across it 1.66 each on average. These counts move charge from anions to cations, so they compare only between sites with like neighbours, and to about 0.03 electron. In our tests such counts followed large changes of a gradient, but not always those of about 10%.", "Where the asymmetry is near 1, Vzz's sign and axis say little.", "The remaining notes are on the crystal's structure and ground state.", "The crystal lies 14 meV per atom above another structure of this formula, one built by analogy with a form of Gd₄Si₃S₁₂, in space group P2_1/c."]}, "run_times": {"this_property": ["Our DFT code, r²SCAN single point with electric field gradients (38 atoms, 54 k-points): 24 s on 16 vCPUs (AMD EPYC).", "Our DFT code, r²SCAN single point (38 atoms, 54 k-points): 28 s on 16 vCPUs (AMD EPYC).", "Together these used 14 vCPU-minutes."]}}